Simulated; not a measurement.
{"material": "Fd-3m LaRu₂(100) on I4/mmm TiAl₃(001)", "family": "joints between two conductors", "design": {"substrate": "TiAl3", "film": "LaRu2", "fit": 1}, "method": "One abrupt interface between two stoichiometric slabs in vacuum, at 0 K, with the film strained to the substrate. Indices are on the axes of each space group's standard setting. Each crystal was relaxed beforehand in r²SCAN+rVV10 in VASP. The learned potential PET-MAD ranked its faces and endings, and with D3 chose the arrangement, and but for magnetic metals and some other magnets set the film's thinning and inner displacements and each slab's far face, which DFT holds as they are. r²SCAN+rVV10 in our DFT code (PAW, 480 eV, dipole correction) relaxed up to 6 Å on each side of the interface, and the same atoms of each slab alone, for up to three pairs of endings. The values are those of the pair with the highest work of separation less the cost of its two cuts, which is the potential's less what the bare slabs gain in DFT.", "check_against_measurements": {"summary": "The works were compared with published values for 30 pairs. The 6 pairs of solid elements, whose values rest on estimated surface energies, were 0.27 J/m² off (root mean square), but the 24 of a metal on a carbide, nitride or boride, mostly measured as liquid drops and then raised by 28% (the median by which the solid metals' calculated surface energies exceed their liquids' measured surface tensions), were 1.3 J/m² too high on average, and their differences hardly beat predicting none (1.15 against 1.26 J/m²). The work functions of 41 faces, nearly all of elements, were 0.31 eV off, and 0.11 eV too low on average. Works between other compounds, and the distance, are unchecked. About a fifth of the library was added after this comparison: most of its magnets, ordered alloys and semimetals, every crystal of over 24 atoms, and those with Pr, Nd or a noble gas.", "properties": {"work of separation": {"bar": "missed, with an error in a change of 1.18 J/m², against a bar of 0.45 and 1.44 for predicting no change", "least_change_taken_as_resolved": "1.45 J/m²"}, "contact potential": {"bar": "missed, with an error in a change of 0.41 eV, against a bar of 0.30 and 0.82 for predicting no change", "least_change_taken_as_resolved": "0.45 eV"}}}, "warnings": ["Nothing tests how far the two crystals would react in time, or whether this interface could be grown. Other faces, endings or oxygen contents can give very different values."], "caution": "Some of these results are doubtful; see the notes after them.", "substrate": {"formula": "TiAl3", "space_group": "I4/mmm", "lattice_lengths_A": [3.816, 3.816, 8.548], "face": "(001)", "cells_in_the_ending": 1, "outer_planes_before_relaxing": "TiAl, Al₂ at 2.1 Å", "on_the_relaxed_bare_face": "each element's outermost atom lies at a depth of 0.0 Å for Al and 0.1 Å for Ti", "bare_work_function_eV": 4.33}, "film": {"formula": "LaRu2", "space_group": "Fd-3m", "lattice_lengths_A": [7.657, 7.657, 7.657], "face": "(100)", "cells_in_the_ending": 1, "outer_planes_before_relaxing": "Ru₂, La at 1.0 Å, Ru₂ at 1.9 Å, La at 2.9 Å", "on_the_relaxed_bare_face": "each element's outermost atom lies at a depth of 0.0 Å for La and 0.2 Å for Ru", "note": "The lattice lengths are the unstrained crystal's, and the bare levels the strained film's.", "bare_work_function_eV": 3.67}, "fit": "1 cell of LaRu₂(100) on 2 of TiAl₃(001), with [01-1] along [110], in 29.1 Å² and 45 atoms; the film is strained by −0.3% and −0.3% in the plane and +1.1% along its normal", "values": {"work_of_separation_J_per_m2": 4.13, "shortest_distance_across_A": 2.44, "contact_potential_eV": -0.66}, "standard_errors": {"work_of_separation_J_per_m2": 0.03, "contact_potential_eV": 0.05}, "definitions": {"work_of_separation_J_per_m2": "The energy to part the interface into two relaxed slabs, with the film still strained.", "shortest_distance_across_A": "The shortest distance between an atom of the substrate and one of the film.", "contact_potential_eV": "The film's work function less the substrate's, on the bare faces that join.", "standard_errors": "Rough allowances for tied endings, a field in a slab, charge in r²SCAN's bands or a semimetal's gap on the k-mesh. They aren't statistical, and leave out the method's own error."}, "search": ["the learned potential PET-MAD, with D3's dispersion, relaxed 48 placings of 6 pairs of endings, and has a work of separation of 3.96 J/m² for this one", "TiAl₃ ends, before relaxing and in one cell of its face, in TiAl, Al₂ at 2.1 Å", "LaRu₂ ends, before relaxing and in one cell of its face, in Ru₂, La at 1.0 Å, Ru₂ at 1.9 Å, La at 2.9 Å"], "other_endings": ["in the same DFT with TiAl₃ ending in Al₂, TiAl at 2.1 Å, which ranks 0.05 J/m² behind: contact potential −0.55 eV and work of separation 4.07 J/m², with a bare work function of 4.22 eV for TiAl₃ and Ru–Al nearest across (its joined cell's furthest atom, of Ru, moved 0.23 Å)", "in the same DFT with TiAl₃ ending in Al₂, TiAl at 2.1 Å and LaRu₂ ending in Ru, La at 1.0 Å, Ru₂ at 1.9 Å, La at 2.9 Å (the cut goes through a plane of Ru₂, and leaves it partly filled, with Ru), which ranks 1.17 J/m² behind: contact potential −1.06 eV and work of separation 3.13 J/m², with a bare work function of 4.22 eV for TiAl₃, a bare work function of 3.16 eV for LaRu₂ and Ru–Al nearest across (its joined cell's furthest atom, of Ru, moved 1.24 Å; less sure, for a rearranged joined cell)", "another pair of endings ties with the first, in this ranking or in the potential's alone, so its values could have come first"], "bonding": "shortest distance across 2.44 Å (Ru–Ti, the film's atom first); contacts within 1.17 times their covalent radii and 0.7 Å of both atoms' shortest: Ru–Ti 13.7 per nm² at 2.44–2.63 Å, Ru–Al 17.2 per nm² at 2.53–2.70 Å, La–Ti 3.4 per nm² at 3.22 Å, La–Al 3.4 per nm² at 3.30 Å", "structure": {"cell_A": [[3.816, 3.816, 0.0], [-3.816, 3.816, 0.0], [0.0, 0.0, 38.4]], "symbols": "Al Al Ti Al Al Al Ti Al Al Al Ti Al Al Al Ti Al Al Al Ti Al Al Al Ti Al La Ru Ru La Ru Ru La Ru Ru La Ru Ru La Ru Ru La Ru Ru La Ru Ru", "substrate_atoms": 24, "positions_from_the_learned_potential_A": [[1.91, 3.82, 6.71], [0.0, 5.72, 6.71], [0.0, 7.63, 8.75], [1.91, 1.91, 8.81], [-0.0, 5.72, 10.9], [1.91, 3.82, 10.9], [1.91, 1.91, 13.03], [-0.0, 0.0, 13.03], [1.91, 3.8, 15.16], [0.0, 5.72, 15.09], [0.09, 7.53, 17.26], [1.57, 2.25, 18.34], [-1.91, 3.82, 6.71], [0.0, 1.91, 6.71], [0.0, 3.81, 8.75], [1.91, 5.72, 8.81], [-0.0, 1.91, 10.9], [-1.91, 3.82, 10.9], [-1.91, 1.91, 13.0], [0.01, 3.81, 13.04], [-1.91, 3.81, 15.09], [0.02, 1.9, 15.16], [-0.2, 4.02, 17.37], [-1.87, 1.87, 17.16], [-0.25, 4.1, 31.69], [0.05, 1.79, 30.49], [2.04, 3.81, 30.5], [-2.85, 2.87, 29.7], [0.03, 3.81, 28.69], [-1.77, 5.6, 28.85], [-0.93, 0.94, 27.71], [0.06, 5.7, 26.72], [-1.86, 3.83, 26.74], [1.0, 2.8, 25.83], [-3.79, 3.83, 24.84], [1.92, 5.68, 24.9], [-0.9, 4.72, 23.85], [0.07, 1.93, 22.98], [1.91, 3.77, 22.99], [-2.83, 2.84, 22.07], [0.15, 3.67, 20.85], [-1.87, 5.68, 20.94], [2.89, 4.74, 20.12], [0.1, 5.71, 19.15], [-1.89, 3.72, 19.15]], "relaxed_positions_A": [[1.91, 3.82, 6.71], [0.0, 5.72, 6.71], [0.0, 7.63, 8.75], [1.91, 1.91, 8.81], [-0.0, 5.72, 10.9], [1.91, 3.82, 10.9], [1.9, 1.91, 13.02], [-0.0, 0.0, 13.04], [1.92, 3.8, 15.16], [0.0, 5.73, 15.1], [0.1, 7.53, 17.29], [1.55, 2.27, 18.43], [-1.91, 3.82, 6.71], [0.0, 1.91, 6.71], [0.0, 3.81, 8.75], [1.91, 5.72, 8.81], [-0.0, 1.91, 10.9], [-1.91, 3.82, 10.9], [-1.91, 1.91, 13.0], [-0.0, 3.82, 13.05], [-1.91, 3.81, 15.1], [0.02, 1.9, 15.16], [-0.23, 4.04, 17.38], [-1.85, 1.85, 17.19], [-0.28, 4.1, 31.75], [0.02, 1.79, 30.56], [2.02, 3.81, 30.56], [-2.87, 2.87, 29.76], [0.0, 3.81, 28.76], [-1.8, 5.6, 28.91], [-0.96, 0.94, 27.77], [0.03, 5.7, 26.79], [-1.88, 3.83, 26.81], [0.98, 2.8, 25.89], [-3.81, 3.83, 24.9], [1.9, 5.67, 24.96], [-0.91, 4.71, 23.93], [0.09, 1.9, 23.01], [1.93, 3.74, 23.02], [-2.81, 2.8, 22.13], [0.11, 3.71, 20.87], [-1.88, 5.7, 20.99], [2.93, 4.7, 20.19], [0.13, 5.69, 19.16], [-1.87, 3.69, 19.16]], "largest_force_eV_per_A": 0.047}, "notes_on_the_results": {"warnings": ["The joined cell has rearranged, moving an atom of Al in TiAl₃ by 1.3 Å, and another search could end elsewhere.", "The crystals have begun to react or mix, and the values include that. These atoms have lost at least half of their shortest bonds to their own crystal, and are bonded to the other: 1 Al of TiAl₃ (from Al to Ru)."]}, "run_times": ["structure search with the learned potential PET-MAD and D3 (45 atoms): 143 s on 16 vCPUs (AMD EPYC).", "r²SCAN+rVV10 relaxation of a slab in our DFT code, 7 runs (21 to 45 atoms): 48 to 334 s each on 16 vCPUs (AMD EPYC, Intel Xeon).", "r²SCAN+rVV10 single point of a slab in our DFT code, 7 runs (21 to 45 atoms): 9 to 144 s each on 16 vCPUs (AMD EPYC, Intel Xeon)."]}